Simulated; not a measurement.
{"formula": "YCrTeO6", "space_group": "P-31c", "property": "magnetic ground state among collinear orders", "method": {"name": "r²SCAN+U (U = 1 eV on Cr)", "program": "dft", "known_error": "On oxides and halides with a U in our tests, it told rightly whether a magnet has a net moment or is an antiferromagnet in 158 of 184, missed measured ordered moments by 0.3 μB on average, and gave an order to 10 of 11 that really have none. Its competing phases and elements may have used one too. Put on one zero, their energies agreed within 0.13 meV per atom in nine of ten, but about one magnetic run in fifty ended in another state."}, "notes": ["The moments are spins alone, and a site's is that within a sphere whose radius is about 0.4 of its atom's shortest bond.", "The values with spin–orbit coupling rest on a further run, with no atom moved and the spins started along c. All the others leave it out.", "In our tests on oxides, the gap in r²SCAN with a U missed measured ones by 0.5 eV on average, and was about as often too wide as too narrow.", "The nearest spins form triangles, whose three spins can't all be opposed. So a non-collinear order, which this search leaves out, may be lower."], "caution": "Some of these results are doubtful; see the notes after them.", "structure": {"cell": {"a": 5.121, "c": 9.728}, "sites": [["Y", "2b", 0, 0, 0], ["Cr", "2c", "1/3", "2/3", 0.25], ["Te", "2d", "2/3", "1/3", 0.25], ["O", "12i", 0.009, 0.3655, 0.6403]], "relaxed_in": "r²SCAN+U (U = 1 eV on Cr)", "starting_structure": "a calculated one from the Materials Project"}, "values": {"magnetic_order": "antiferromagnetic", "kind_of_order_is_decided_in_this_method": true, "net_moment_μB_per_formula_unit": 0.0, "site_moments_μB": {"Cr": [2.42, -2.42]}, "with_spin_orbit": {"sizes_of_spin_moments_μB": {"Cr": 2.42}}, "without_it_on_the_same_k_points": {"sizes_of_spin_moments_μB": {"Cr": 2.42}}, "list_of_orders": [{"order": "the ground state's order (spins opposed in 2/3 of the Cr–Cr pairs at 5.12 Å and 1/3 at 5.69 Å)", "energy_meV_per_magnetic_atom": -5.4}, {"order": "spins opposed in 2/3 of the Cr–Cr pairs at 5.12 Å and half at 5.69 Å", "energy_meV_per_magnetic_atom": -5.4}, {"order": "spins opposed in 2/3 of the Cr–Cr pairs at 5.12 Å and 2/3 at 5.69 Å", "energy_meV_per_magnetic_atom": -5.3}, {"order": "parallel spins", "energy_meV_per_magnetic_atom": 0}]}, "measured": ["The measured magnetic order is antiferromagnetic (quoted by Zvereva et al., Materials, 2021).", "A real order can be non-collinear, or repeat over a longer distance than any of the few arrangements that are calculated."], "ground_state": {"method": "r²SCAN+U", "program": "dft", "energy_above_hull_meV_per_atom": 0}, "notes_on_the_results": {"notes": ["By their coarse meshes of k-points, the list's energies can be several meV off.", "Learned potentials relaxed some other structures of this formula and put them higher, and DFT didn't calculate them, so one may still be lower.", "Spins are opposed in 2/3 of the Cr–Cr pairs at 5.12 Å and in 1/3 at 5.69 Å. The spins form (100) layers 1.5 to 3.0 Å apart, two up and two down.", "This is the lowest state found from seven collinear starts. The list's distances and energies, per Cr, are from rougher runs with fewer k-points, on the structure relaxed from parallel spins. With the full k-points, and relaxed only where that promised a gain, this state lies 5.4 meV per Cr below parallel spins. Relaxing this order promised next to no gain, so its structure is the one to which the parallel start relaxed. The list leaves out further states, from +0.1 up."]}}